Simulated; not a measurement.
{"formula": "IrN2", "space_group": "P2_1/c", "property": "infrared spectrum", "method": {"name": "r²SCAN, from the harmonic vibrations at Γ and the Born charges", "program": "dft", "known_error": "In our tests of r²SCAN on 200 measured infrared and Raman lines of 41 crystals, half of the frequencies were within 1.6% and nine in ten within 7%, soft ones worst, but no intensity was compared with a measurement."}, "notes": ["By symmetry, the optical modes are 9Ag + 9Bg, seen in Raman spectra alone; and 8Au + 7Bu, seen in infrared spectra alone.", "Only a few kinds of bond are examined in naming a mode's motion, so it may also stretch others.", "The lines are at their harmonic, transverse frequencies. Stability away from Γ wasn't calculated. Intensities are areas, averaged over directions and for a mole of the formula as it's written. A relative one has the largest as 100, and is null where symmetry forbids the line. Brackets give the direction of the field that is absorbed. Only the main shares of the kinetic energy are given.", "The values leave out spin–orbit coupling."], "caution": "The crystal's structure or ground state is in some doubt; see the notes after the results.", "values": {"infrared_active_lines": 15, "strongest_line_cm-1": 848, "its_intensity_km_per_mol": 198, "total_intensity_km_per_mol": 588, "highest_polar_longitudinal_frequency_cm-1": 860, "lines": [{"frequency_cm-1": 176, "symmetry": "Au (∥ b)", "relative_intensity": 0, "raman_active": false, "kinetic_energy": "Ir 98%"}, {"frequency_cm-1": 192, "symmetry": "Bg", "relative_intensity": null, "raman_active": true, "kinetic_energy": "Ir 96%"}, {"frequency_cm-1": 195, "symmetry": "Ag", "relative_intensity": null, "raman_active": true, "kinetic_energy": "Ir 96%"}, {"frequency_cm-1": 216, "symmetry": "Bg", "relative_intensity": null, "raman_active": true, "kinetic_energy": "Ir 95%"}, {"frequency_cm-1": 217, "symmetry": "Au (∥ b)", "relative_intensity": 3, "raman_active": false, "kinetic_energy": "Ir 95%"}, {"frequency_cm-1": 217, "symmetry": "Ag", "relative_intensity": null, "raman_active": true, "kinetic_energy": "Ir 96%"}, {"frequency_cm-1": 242, "symmetry": "Bu (⊥ b)", "relative_intensity": 0, "raman_active": false, "kinetic_energy": "Ir 100%"}, {"frequency_cm-1": 269, "symmetry": "Ag", "relative_intensity": null, "raman_active": true, "kinetic_energy": "Ir 98%"}, {"frequency_cm-1": 270, "symmetry": "Bg", "relative_intensity": null, "raman_active": true, "kinetic_energy": "Ir 99%"}, {"frequency_cm-1": 516, "symmetry": "Au (∥ b)", "relative_intensity": 0, "raman_active": false, "kinetic_energy": "N 98%", "motion": "shifts N₂ groups"}, {"frequency_cm-1": 539, "symmetry": "Bu (⊥ b)", "relative_intensity": 2, "raman_active": false, "kinetic_energy": "N 88%", "motion": "shifts N₂ groups"}, {"frequency_cm-1": 577, "symmetry": "Bu (⊥ b)", "relative_intensity": 66, "raman_active": false, "kinetic_energy": "N 100%", "motion": "shifts N₂ groups"}, {"frequency_cm-1": 583, "symmetry": "Ag", "relative_intensity": null, "raman_active": true, "kinetic_energy": "N 96%", "motion": "shifts N₂ groups"}, {"frequency_cm-1": 584, "symmetry": "Bg", "relative_intensity": null, "raman_active": true, "kinetic_energy": "N 97%", "motion": "shifts N₂ groups"}, {"frequency_cm-1": 590, "symmetry": "Bg", "relative_intensity": null, "raman_active": true, "kinetic_energy": "N 96%", "motion": "shifts N₂ groups"}, {"frequency_cm-1": 597, "symmetry": "Ag", "relative_intensity": null, "raman_active": true, "kinetic_energy": "N 97%", "motion": "shifts N₂ groups"}, {"frequency_cm-1": 611, "symmetry": "Au (∥ b)", "relative_intensity": 16, "raman_active": false, "kinetic_energy": "N 88%", "motion": "shifts N₂ groups"}, {"frequency_cm-1": 636, "symmetry": "Bg", "relative_intensity": null, "raman_active": true, "kinetic_energy": "N 99%", "motion": "shifts N₂ groups"}, {"frequency_cm-1": 638, "symmetry": "Au (∥ b)", "relative_intensity": 4, "raman_active": false, "kinetic_energy": "N 96%", "motion": "shifts N₂ groups"}, {"frequency_cm-1": 638, "symmetry": "Ag", "relative_intensity": null, "raman_active": true, "kinetic_energy": "N 98%", "motion": "shifts N₂ groups"}, {"frequency_cm-1": 652, "symmetry": "Bu (⊥ b)", "relative_intensity": 26, "raman_active": false, "kinetic_energy": "N 93%", "motion": "stretches Ir–N"}, {"frequency_cm-1": 661, "symmetry": "Bg", "relative_intensity": null, "raman_active": true, "kinetic_energy": "N 99%", "motion": "turns N₂ groups"}, {"frequency_cm-1": 663, "symmetry": "Ag", "relative_intensity": null, "raman_active": true, "kinetic_energy": "N 100%", "motion": "turns N₂ groups"}, {"frequency_cm-1": 677, "symmetry": "Au (∥ b)", "relative_intensity": 14, "raman_active": false, "kinetic_energy": "N 99%", "motion": "turns N₂ groups"}, {"frequency_cm-1": 688, "symmetry": "Bu (⊥ b)", "relative_intensity": 45, "raman_active": false, "kinetic_energy": "N 95%", "motion": "turns N₂ groups"}, {"frequency_cm-1": 819, "symmetry": "Bu (⊥ b)", "relative_intensity": 8, "raman_active": false, "kinetic_energy": "N 99%", "motion": "turns N₂ groups"}, {"frequency_cm-1": 820, "symmetry": "Au (∥ b)", "relative_intensity": 13, "raman_active": false, "kinetic_energy": "N 99%", "motion": "turns N₂ groups"}, {"frequency_cm-1": 829, "symmetry": "Ag", "relative_intensity": null, "raman_active": true, "kinetic_energy": "N 100%", "motion": "stretches N–N"}, {"frequency_cm-1": 839, "symmetry": "Ag", "relative_intensity": null, "raman_active": true, "kinetic_energy": "N 100%", "motion": "turns N₂ groups"}, {"frequency_cm-1": 846, "symmetry": "Bg", "relative_intensity": null, "raman_active": true, "kinetic_energy": "N 100%", "motion": "turns N₂ groups"}, {"frequency_cm-1": 848, "symmetry": "Bu (⊥ b)", "relative_intensity": 100, "raman_active": false, "kinetic_energy": "N 100%", "motion": "stretches N–N"}, {"frequency_cm-1": 849, "symmetry": "Au (∥ b)", "relative_intensity": 0, "raman_active": false, "kinetic_energy": "N 100%", "motion": "stretches N–N"}, {"frequency_cm-1": 881, "symmetry": "Bg", "relative_intensity": null, "raman_active": true, "kinetic_energy": "N 100%", "motion": "stretches N–N"}]}, "structure": {"cell": {"a": 4.837, "b": 4.899, "c": 4.877, "beta": 108.02}, "sites": [["Ir", "4e", 0.2327, 0.0004, 0.2203], ["N", "4e", 0.185, 0.0977, 0.7999], ["N", "4e", 0.3249, 0.5869, 0.1585]], "relaxed_in": "r²SCAN", "starting_structure": "a calculated one from the Open Quantum Materials Database"}, "ground_state": {"method": "r²SCAN", "program": "dft", "energy_above_hull_meV_per_atom": 323, "magnetic_order": "none"}, "notes_on_the_results": {"notes": ["The Born charges, as means over directions and each element's atoms, are 0.14 for Ir and −0.07 for N. A line's dipole needn't follow from the mean Born charges, since their principal values run from −0.67 to 0.71 for Ir and from −1.62 to 1.79 for N.", "The remaining notes are on the crystal's structure and ground state.", "Learned potentials relaxed some other structures of this formula and put them higher, and DFT didn't calculate them, so one may still be lower.", "At its size, the gap in r²SCAN is typically 20 to 40% too narrow, by our tests, and can be under half the real one."]}, "run_times": {"this_property": ["r²SCAN DFPT Γ-point phonons, permittivity and Born charges with their ground state (12 atoms, 192 k-points, further k-points of its own for the field's response): 52 s on 16 vCPUs (AMD EPYC)."]}}